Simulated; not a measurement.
{"formula": "Rh3Zn2Ge", "space_group": "Cmmm", "property": "relaxed structure and formation energy", "method": {"name": "r²SCAN", "program": "dft", "known_error": "On alloys and other crystals with few anions or none in our tests, it missed measured formation enthalpies by 0.05 eV per atom and volumes by 1.5% on average. Its competing phases and elements may have used any of our builds. Put on one zero, their energies agreed within 0.13 meV per atom in nine of ten, but about one magnetic run in fifty ended in another state."}, "notes": ["A learned potential took the relaxation's first steps, and DFT finished it. No distortion of lower symmetry was looked for, except any that an order of spins or orbitals brings, so the crystal may be unstable against one.", "The hull is built from a list of measured and predicted phases of these elements, in the same method. Most of those were relaxed by a learned potential and then loosely by DFT, which in a few left the potential's cell as it was.", "In our tests the cohesive energies of 22 transition metals missed by 0.4 eV per atom on average, and a compound carries its elements' errors in proportion.", "The states at the Fermi level are averaged over about 0.1 eV.", "A label such as Rh1 counts that element's sites, in the structure's order.", "The formation energy is relative to fcc Rh, hcp Zn and diamond Ge."], "structure": {"cell": {"a": 4.222, "b": 12.686, "c": 5.994}, "sites": [["Rh", "4k", 0, 0, 0.253], ["Rh", "8n", 0, 0.3296, 0.2609], ["Zn", "2b", 0.5, 0, 0], ["Zn", "2c", 0.5, 0, 0.5], ["Zn", "4i", 0, 0.1666, 0], ["Ge", "4j", 0, 0.1601, 0.5]], "relaxed_in": "r²SCAN", "before_relaxation": {"source": "a calculated one from the Alexandria database", "space_group": "Cmmm", "cell": {"a": 4.271, "b": 12.84, "c": 6.061}, "sites": [["Rh", "4k", 0, 0, 0.2534], ["Rh", "8n", 0, 0.3293, 0.2612], ["Zn", "2b", 0.5, 0, 0], ["Zn", "2c", 0.5, 0, 0.5], ["Zn", "4i", 0, 0.1663, 0], ["Ge", "4j", 0, 0.1601, 0.5]]}}, "values": {"formation_energy_eV_per_atom": -0.557, "energy_above_hull_meV_per_atom": 18, "cohesive_energy_eV_per_atom": 4.41, "band_gap_eV": 0.0, "states_at_fermi_level_per_eV_per_atom": 0.23, "unenhanced_sommerfeld_coefficient_mJ_per_K2_per_mol_of_atoms": 0.55, "density_g_per_cm3": 10.59, "volume_Å3_per_atom": 13.38, "magnetic_order": "none", "dimensions_of_bonding": 3, "is_polar": false, "nearest_neighbours_Å": {"Rh–Ge": 2.51, "Rh–Zn": 2.58}, "neighbours": {"Rh1": "2 Ge at 2.51 Å, 6 Zn (2 at 2.58 and 4 at 2.60 Å) and 6 Rh (1 at 2.96, 4 at 3.02 and 1 at 3.03 Å)", "Rh2": "3 Ge (2 at 2.56 and 1 at 2.58 Å), 5 Zn (2 at 2.59, 2 at 2.63 and 1 at 2.67 Å) and 6 Rh at 2.87 to 3.13 Å", "Zn1": "8 Rh (4 at 2.60 and 4 at 2.67 Å) and 6 Zn (4 at 2.99 and 2 at 3.00 Å)", "Zn2": "8 Rh (4 at 2.58 and 4 at 2.59 Å), 4 Ge at 2.93 Å and 2 Zn at 3.00 Å", "Zn3": "8 Rh (2 at 2.59, 2 at 2.60 and 4 at 2.63 Å), 4 Zn at 2.99 Å and 2 Ge at 3.00 Å", "Ge": "8 Rh (2 at 2.51, 4 at 2.56 and 2 at 2.58 Å) and 4 Zn (2 at 2.93 and 2 at 3.00 Å)"}, "shortest_distances_of_other_pairs_Å": {"Ge–Ge": 3.11}, "lowest_mixture_of_other_formulas": [{"formula": "Rh4Zn3Ge", "space_group": "R-3m", "share_of_atoms": 0.889, "formation_energy_eV_per_atom": -0.561, "structure_is_by_analogy": true}, {"formula": "RhGe", "space_group": "Pnma", "share_of_atoms": 0.111, "formation_energy_eV_per_atom": -0.558, "structure_is_from": "the Materials Project"}], "energy_above_that_mixture_meV_per_atom": 4}, "notes_on_the_results": {"notes": ["The crystal lies 18 meV per atom above another structure of this formula, one built by analogy with a form of Mg₂Rh₃Ge, in space group P-3m1. That structure has a formation energy of −0.575 eV per atom and 13.4 Å³ per atom, and is listed with 6 atoms in its primitive cell. On its own mesh of k-points, that structure's gap is zero in r²SCAN.", "The relaxed crystal is itself among the listed phases, one from Alexandria.", "No lower state came from starting with parallel spins."]}, "run_times": {"relaxation_and_ground_state": ["The learned potential PET-MAD, first guess at the structure, which DFT may not use (12 atoms): 12 s on 4 vCPUs (AMD EPYC).", "r²SCAN single point, 5 runs (12 atoms): from 10 s (72 k-points, spin-polarised) to 24 s (540 k-points) on 4 vCPUs, summing to 81 s.", "r²SCAN relaxation (12 atoms, 216 k-points, 6 steps): 16 s on 4 vCPUs (Intel Xeon 6975P-C).", "r²SCAN single point with band energies (12 atoms, 270 k-points, bands at 244 k-points): 43 s on 4 vCPUs (AMD EPYC).", "Together these used 10 vCPU-minutes."]}}